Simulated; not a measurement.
{"film": "amorphous Ga–Zn oxide (Ga:Zn = 1:2)", "defect": "an added O₂ molecule", "series": "O₂ molecules in amorphous Ga–Zn oxide (Ga:Zn = 1:2), from site to site", "method": "Plane-wave PAW DFT in our DFT code, at the one k-point (¼, ¼, ¼) and at the film's own fixed lattice. r²SCAN found the structures, with the middle of a smooth cutoff at 330 eV in the searches and then at 540 eV. HSE06, DD-PBE0 and HISS are single points at those structures, at 510 eV. DD-PBE0 has 1/ε∞ = 0.302 of exact exchange, by the film's calculated ε∞, and HISS is a double range-separated hybrid. An even number of electrons was relaxed without spin, and then tested for a lower magnetic state in r²SCAN, but not in the hybrids. \"HSE06, relaxed\" is no single point, but has each structure converged again in HSE06. At each charge DFT relaxed starting structures about the site. Where a first round of those gave a form of the wanted sort, with an even number of electrons, a learned potential proposed more. The lowest form of that sort was taken, which needn't be the lowest in the cell. Where hops were searched, it then settled, step by step, into any lower minimum that it reaches with its charge kept, either over less than 0.2 eV or, if that minimum is no hop away, by a way no higher than its lowest hop. The film wasn't annealed about it. The two added O stay bonded: as a molecule at 0, a superoxide at −1 and a peroxide at −2. Unlike other even forms, the molecule was relaxed with spin, as a triplet, and has to keep at least 1.4 of its spin of 2 on its own atoms. Two separate added O may lie lower, and so may the charge −4, as two oxide ions. The first starts lay within about 3.5 Å of the chosen O, and were followed wherever they relaxed to. No dispersion correction was added, which would lower a molecule's energy in the film. Its turning and rattling are treated as harmonic vibrations, which is crude in a wide void. A formation energy has the Fermi level at the same method's conduction edge, counts O from ½O₂ at rest, and has Kumagai and Oba's correction for a charge's images. A level (q/q′) is the Fermi level at which those charges' lowest forms tie. Unless they say otherwise, levels are counted from the same method's conduction edge in the perfect cell, with its atoms at rest, so a positive one is in the band. The valence edge is that cell's highest filled level, and a level under it means that the holes would rather be in the band. Two charges' forms may lie at different places, and what is calculated from both then includes the energy of that move. The edges are from a 2×2×2 mesh through Γ. Electrons that spread over more than a quarter of the atoms are the band's, and give no value. Atoms' charges and spins, lengths and harmonic wavenumbers are r²SCAN's, the last with all but the defect's own atoms held. A free energy adds the ideal gases, those atoms' modes and an O₂'s spin states, less the chosen O's three modes for each O of the film that those atoms include or replace, and no other change in the film's vibrations or edges. To see whether the glass itself had relaxed, each of r²SCAN's forms was undone and relaxed, which can miss a gain. A form one hop away wasn't, and may include one. It's the end of a hop that was recorded, and others may end lower. In, Ga and Zn count as bonded to O, F or N within 2.65, 2.35 and 2.5 Å, and to Cl within 0.35 more. Two anions are bonded within 2.1 Å, or 2.3 with Cl. A metal's count of O leaves out an added O₂. Its bond to O is broken or made if it passes that length by 0.15 Å on both sides. Coordinates are in Å from the middle of the defect's anions, or from the O that has most of a lone hole, as are a form's distances to the chosen site and to other forms. The film's change leaves out any atom that is added or taken out, with its bonds.", "film's_making": "The film is modelled by 7 cubic, periodic and stoichiometric cells of 156 atoms, with no surface and no hydrogen of their own. A learned potential cooled each from a melt, at 30 K/ps from 1,900 to 700 K, at no pressure. Most compositions were cooled more slowly, but those like this one then tend to crystallise. 1 more of this film's cells was dropped for beginning to crystallise. r²SCAN relaxed the cells to zero pressure, though a cube keeps a shear stress of about 1 GPa, and aged them: it put a vacancy (neutral, and +2) or a proton at each O, or a hydride beside each metal atom, relaxed, undid that and relaxed again, and kept any form that was over 0.04 eV lower with no O–O or metal–metal bond. A wider search can still find lower ones. A sputtered or ALD film isn't made so, and its structure may differ.", "known_errors": "At 30 sites of ten such defects in three compositions, r²SCAN's search was repeated with up to twice the starts and other random shakes. Of their 55 forms, 51 kept their energy within 0.05 eV. The other four differed by 0.3 to 0.5 eV (20 to 35% of r²SCAN's mean gap), two each way, so a search can miss a lower form. In cells four times as large, relaxed again in r²SCAN at the lower cutoff and with no new search, 55 formation energies moved by 0.13 eV, and 39 levels by 0.12 (root mean squares; both about 9% of that gap). Those of charged added O, of two holes and of two trapped electrons moved by up to 0.5. At the same structures, 16 r²SCAN levels differed in VASP by 0.04 eV, and 47 formation energies by 0.08 (root mean squares; 3 and 6% of that gap). From each method's conduction edge, 27 two-electron levels of added O, and of N, F or Cl in an O's place, lay on average 0.60 eV higher in r²SCAN than in the RPA with G₀W₀'s edge, and 0.42 higher in HSE06 (20 and 14% of G₀W₀'s gap). DD-PBE0's and HISS's differed from the RPA's by 2 and 4% of it (root mean squares).", "lab_check": "No energy or level of this defect in an amorphous film was compared with a measurement, so those and their trends with composition are unchecked. We found no sound measured energy of a peroxide of In, Ga or Zn. In crystals, the enthalpies of making Li₂O₂, SrO₂ and BaO₂ from their metals' oxides and O₂ were compared with measured ones, at 298 K and with r²SCAN's harmonic modes. HSE06's were too high by 0.29 eV for each added O (a root mean square; 49% of their size), which misses our bar of 0.2 eV, DD-PBE0's by 49%, HISS's by 41% and r²SCAN's by 27%. HSE06's changes between metals were off by 17% of the measured changes, within our bar of 50%. HSE06's gap of amorphous InGaZnO₄ is 21% under measured ones, and DD-PBE0's and HISS's are 8 to 9% over.", "cell": {"atoms": "Ga24 Zn48 O84", "side_Å": 12.62, "film's_density_g/cm³": 5.14}, "site": "cell 7, site 93, an O that was chosen beside its cell's widest void", "cell's_gap_eV": {"r²SCAN": 1.58, "HSE06": 2.79, "DD-PBE0": 4.0, "HISS": 3.7, "HSE06, relaxed": 2.82}, "calculated_static_permittivity_in_the_correction": 10.6, "charges": [{"charge": "0", "starting_structures": "28", "it_is": "a triplet O₂ molecule", "bonds": ["O–O at 1.218 Å"], "its_anions": [{"atom": "O", "its_metals_(and_how_many_O_each_has)": "Zn at 2.46 Å (4 O)", "Bader_charge_e": -0.01, "spin": 0.94}, {"atom": "O", "its_metals_(and_how_many_O_each_has)": "Zn at 2.36 Å (4 O)", "Bader_charge_e": -0.14, "spin": 0.84}], "from_the_chosen_site_Å": 5.13, "film's_change": {"furthest_move": "O by 0.30 Å"}, "atoms_within_3.5_Å_xyz": "O -0.20 -0.56 -0.13; O 0.20 0.56 0.13; Zn -1.85 0.03 -1.85; Zn 2.04 0.41 1.60; O 2.61 -1.07 0.43; O -1.93 -0.97 1.89; O -0.39 -0.53 -2.85; O 0.45 0.53 2.86; O -2.28 1.69 -1.10; Ga -1.37 0.55 2.79; Zn 1.32 2.83 -0.85; Zn 2.44 -1.71 -1.39; Zn -1.75 2.86 0.23; O -2.94 -1.29 -1.00; O 0.67 2.20 -2.49; O 2.36 2.29 0.89; O 0.82 -2.90 -1.67", "its_own_atoms'_wavenumbers_cm⁻¹": [1488, 208, 192, 144, 121, 76], "formation_energy_eV": {"r²SCAN": 0.31, "HSE06": 0.82, "DD-PBE0": 0.81, "HISS": 0.78, "HSE06, relaxed": 0.76}, "to_add_for_a_free_energy_eV": {"against": "0.2 bar of O₂", "100 °C": 0.62, "250 °C": 0.84}}, {"charge": "−1", "starting_structures": "14", "it_is": "a superoxide ion", "bonds": ["O–O at 1.330 Å"], "its_anions": [{"atom": "O", "its_metals_(and_how_many_O_each_has)": "Zn at 2.07 Å (4 O), Zn at 2.28 Å (4 O)", "Bader_charge_e": -0.46, "spin": 0.4}, {"atom": "O", "its_metals_(and_how_many_O_each_has)": "Zn at 2.00 Å (3 O)", "Bader_charge_e": -0.36, "spin": 0.48}], "from_the_chosen_site_Å": 4.76, "film's_change": {"furthest_move": "O by 0.52 Å", "move_over_0.5_Å": "1 O", "bonds_broken": "1 Zn–O"}, "atoms_within_3.5_Å_xyz": "O 0.19 0.58 0.26; O -0.19 -0.58 -0.26; Zn -1.79 -0.26 -1.41; Zn 1.71 0.16 1.60; Zn 1.02 2.45 -0.75; O 2.48 -1.36 0.51; O 0.19 0.28 3.01; O -2.51 1.42 -1.02; Zn 2.09 -1.93 -1.28; O 0.39 1.90 -2.44; O -0.78 -0.78 -2.95; O -2.16 -1.24 1.94; O 2.17 2.12 1.00; Zn -1.93 2.58 0.30; Ga -1.61 0.27 2.84; Ga 0.66 0.35 -3.30", "its_own_atoms'_wavenumbers_cm⁻¹": [1167, 422, 346, 196, 159, 105], "highest_filled_Kohn–Sham_level,_where_it's_over_the_valence_edge_and_lies_at_the_defect,_from_the_conduction_edge_eV": {"r²SCAN": -0.88, "HSE06": -2.26, "DD-PBE0": -3.53, "HISS": -3.3, "HSE06, relaxed": -2.05}, "formation_energy_eV": {"r²SCAN": -0.55, "HSE06": -0.4, "DD-PBE0": -0.91, "HISS": -0.86, "HSE06, relaxed": -0.43}, "of_which_the_images'_correction_in_r²SCAN_eV": 0.13, "to_add_for_a_free_energy_eV": {"against": "0.2 bar of O₂", "100 °C": 0.68}}, {"charge": "−2", "starting_structures": "40", "it_is": "a peroxide ion", "bonds": ["O–O at 1.464 Å"], "its_anions": [{"atom": "O", "its_metals_(and_how_many_O_each_has)": "Zn at 1.98 Å (4 O), Zn at 2.03 Å (4 O)", "Bader_charge_e": -0.7}, {"atom": "O", "its_metals_(and_how_many_O_each_has)": "Zn at 1.91 Å (3 O), Zn at 2.01 Å (3 O)", "Bader_charge_e": -0.71}], "from_the_chosen_site_Å": 4.47, "film's_change": {"furthest_move": "Zn by 0.82 Å", "move_over_0.5_Å": "1 Zn and 1 O", "bonds_broken": "2 Zn–O"}, "atoms_within_3.5_Å_xyz": "O 0.13 0.60 0.40; O -0.13 -0.60 -0.40; Zn -1.86 -0.46 -1.21; Zn 1.50 0.05 1.81; Zn 0.79 2.15 -0.63; Zn 1.48 -1.69 -0.90; O 2.35 -1.47 0.76; O 0.07 1.76 -2.38; O -2.70 1.17 -0.82; Zn -1.97 2.33 0.43; O 2.12 1.97 1.32; Ga 0.43 0.18 -3.15; O -1.02 -0.98 -2.92; O 0.05 0.09 3.26; O 1.86 -0.85 -2.63; O -2.27 -1.46 2.08; Ga -1.72 0.06 2.98", "its_own_atoms'_wavenumbers_cm⁻¹": [932, 565, 438, 336, 230, 152], "highest_filled_Kohn–Sham_level,_where_it's_over_the_valence_edge_and_lies_at_the_defect,_from_the_conduction_edge_eV": {"r²SCAN": -0.4, "HSE06": -1.65, "DD-PBE0": -2.89, "HISS": -2.61, "HSE06, relaxed": -1.55}, "formation_energy_eV": {"r²SCAN": -0.93, "HSE06": -1.05, "DD-PBE0": -2.08, "HISS": -1.94, "HSE06, relaxed": -1.1}, "of_which_the_images'_correction_in_r²SCAN_eV": 0.53, "to_add_for_a_free_energy_eV": {"against": "0.2 bar of O₂", "100 °C": 0.76}}], "between_the_charges'_forms_in_r²SCAN_Å": {"0 and −1": 0.4, "0 and −2": 0.7, "−1 and −2": 0.3}, "levels_from_the_conduction_edge_eV": {"(0/−2)": {"r²SCAN": -0.62, "HSE06": -0.94, "DD-PBE0": -1.45, "HISS": -1.36, "HSE06, relaxed": -0.93}, "(0/−1)": {"r²SCAN": -0.86, "HSE06": -1.21, "DD-PBE0": -1.72, "HISS": -1.64, "HSE06, relaxed": -1.19}, "(−1/−2)": {"r²SCAN": -0.38, "HSE06": -0.66, "DD-PBE0": -1.17, "HISS": -1.09, "HSE06, relaxed": -0.67}}, "correlation_energy_U,_the_second_electron's_level_less_the_first's_eV": {"r²SCAN": 0.49, "HSE06": 0.55, "DD-PBE0": 0.55, "HISS": 0.56, "HSE06, relaxed": 0.52}, "stablest_of_these_charges_at_the_conduction_edge,_before_any_hop": {"r²SCAN": "−2", "HSE06": "−2", "DD-PBE0": "−2", "HISS": "−2", "HSE06, relaxed": "−2"}, "those_methods_agree_on_it": true, "note_on_the_runs": "A run of rough relaxations has up to four, with the time of all and the steps of the longest.", "run_times": ["rough r²SCAN relaxations of a search, in our DFT code, 7 runs (158 atoms): 547 to 1,741 s each on 8 vCPUs (AMD EPYC, Intel Xeon).", "rough r²SCAN relaxations of a search, in our DFT code, 27 runs (156 to 158 atoms): 49 to 3,918 s each on 4 vCPUs (AMD EPYC, Intel Xeon).", "relaxations with a learned potential, and not DFT, 2 runs (158 atoms): 10 to 14 s each on one shared H100.", "r²SCAN relaxation and single point, in our DFT code (158 atoms): 680 s on 16 vCPUs (Intel Xeon).", "single points in HSE06, DD-PBE0, HISS, with the search for lower states, in our DFT code, 3 runs (158 atoms): 36 to 235 s each on one H100.", "HSE06 relaxation and single point, in our DFT code, 3 runs (158 atoms): 22 to 71 s each on one H100.", "r²SCAN force constants by finite differences, in our DFT code, 4 runs (156 to 158 atoms): 210 to 2,323 s each on 8 vCPUs (AMD EPYC, Intel Xeon).", "r²SCAN relaxation and single point, in our DFT code, 2 runs (158 atoms): 541 to 1,050 s each on 8 vCPUs (Intel Xeon).", "the molecule O₂ in each method, in our DFT code (2 atoms): 43 s on one H200.", "rough r²SCAN relaxations of a search, in our DFT code (156 atoms): 7 s on one H200.", "r²SCAN relaxation and single point, in our DFT code (156 atoms): 10 s on one H200.", "single points in HSE06, DD-PBE0, HISS, with the search for lower states, in our DFT code (156 atoms): 34 s on one H200.", "HSE06 relaxation and single point, in our DFT code (156 atoms): 20 s on one H200.", "single points in r²SCAN, HSE06, DD-PBE0, HISS, with the search for lower states, in our DFT code (156 atoms): 102 s on one H200.", "single points in HSE06, with the search for lower states, in our DFT code (156 atoms): 30 s on one H200."]}